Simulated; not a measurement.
{"formula": "Bi3BS6", "space_group": "Cmc2_1", "property": "effective masses", "method": {"name": "r²SCAN without spin–orbit coupling or phonons, as the bare bands' conductivity masses, averaged over each edge's carriers at 300 K", "program": "The DFT code and BoltzTraP2 26.3.1", "known_error": "Without spin–orbit coupling, masses in compounds of Tl, Pb, Bi, Po or At can be far off, and in our tests on two lead chalcogenides were about four times the measured ones or more."}, "notes": ["A carrier's mass is the harmonic mean over directions.", "The distance to the next band is the least at one k-point, among the states within 0.1 eV of the edge.", "Spin–orbit coupling on its heavy atoms can change the masses markedly.", "Coordinates of k are in the reciprocal axes of the conventional cell.", "The remaining notes are on the crystal's structure and ground state.", "Without spin–orbit coupling, the gap in r²SCAN of a compound of Pb, Bi or Po can be far wider than the real one, as it is in PbTe and Bi₂Te₃.", "With spin–orbit coupling a gap in r²SCAN is usually too narrow, so it needn't be nearer the real one than the gap without."], "structure": {"cell": {"a": 10.808, "b": 13.447, "c": 6.423}, "sites": [["Bi", "4a", 0, 0.1059, 0], ["Bi", "8b", 0.1842, 0.3932, 0.0679], ["B", "4a", 0, 0.3053, 0.6242], ["S", "4a", 0, 0.2889, 0.3272], ["S", "4a", 0, 0.44, 0.734], ["S", "8b", 0.1474, 0.2451, 0.7522], ["S", "8b", 0.16, 0.0232, 0.2939]], "relaxed_in": "r²SCAN", "starting_structure": "a calculated one from the Alexandria database"}, "values": {"electron_mass_mₑ": 0.37, "electron_masses_by_direction_mₑ": {"along a": 0.26, "along b": 0.41, "along c": 0.57}, "electron_density_of_states_mass_mₑ": 0.64, "effective_density_of_conduction_states_at_300_K_per_cm3": 1.3e+19, "conduction_bottom_at": "near k = (0, 0, 0.47)", "distance_to_the_next_conduction_band_eV": 0.0, "hole_mass_mₑ": 1.1, "hole_masses_by_direction_mₑ": {"along c": 0.53, "along a": 2.0, "along b": 3.7}, "hole_density_of_states_mass_mₑ": 2.7, "effective_density_of_valence_states_at_300_K_per_cm3": 1.1e+20, "valence_top_at": "zone-boundary point k = (0, 1, 0)", "distance_to_the_next_valence_band_eV": 0.0}, "ground_state": {"method": "r²SCAN", "program": "dft", "energy_above_hull_meV_per_atom": 73, "magnetic_order": "none"}, "run_times": {"this_property": ["r²SCAN single point with band energies, 6 runs (20 atoms, 24 k-points): from 10 s (bands at 27 k-points) to 67 s (bands at 320 k-points) on 16 vCPUs (AMD EPYC), summing to 4.3 min.", "r²SCAN single point with band energies (20 atoms, 24 k-points, bands at 1 k-point): 13 s on 4 vCPUs (AMD EPYC).", "BoltzTraP2, band interpolation and Boltzmann transport (20 atoms, 7 bands, 666 irreducible k-points): 13 s on 4 vCPUs (AMD EPYC).", "Together these used 70 vCPU-minutes."]}}